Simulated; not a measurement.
{"material": "Sb₂Te₂Se on PtSe₂", "family": "stacked monolayers of unlike semiconductors", "design": {"first": "PtSe2", "second": "Sb2Te2Se"}, "what": "The band offsets of one monolayer on another. The barrier for an electron is the second sheet's conduction edge less the first's, and for a hole the first's valence edge less the second's. Where a sheet's two faces are of different elements, the one named last faces the other sheet. A polar sheet's free structure may be given either way up. No sheet's stability was tested. Structures are Cartesian, in Å.", "method": "Each free sheet is relaxed in r²SCAN+rVV10 within its structure type, after a rough relaxation in PBEsol. Its band edges against the vacuum are HSE06's, with r²SCAN's shift by spin–orbit coupling. A slightly strained common cell, relaxed in r²SCAN+rVV10, adds the dipole that joining makes. It stands for a twisted or incommensurate stack, on which the spacing and binding depend. The sheets' mixing of states and screening of each other are left out, as are excitons, and an alloy is one ordered cell. All is in VASP, without spin polarisation.", "check_against_measurements": {"summary": "No barrier for electrons was scored against a measurement in this family. Five between dichalcogenides of Mo, W or Pt were missed by 0.07 eV on average (Baranowski 2017, Li 2021, Catanzaro 2023, Zhao 2024, Zhang 2025). The one that was found for another sheet, from MoS₂ into BN, is converted from two measurements for holes that disagree (Xing 2020, Huberich 2026), and the calculation is 1.3 eV under their mean. The barrier for holes failed its check, mostly through doubtful measurements that it missed by up to 2.8 eV, as from WSe₂ into SnS₂ (Zribi 2019). It was 0.4 to 0.5 eV too small into BN from three dichalcogenides (Ulstrup 2019, Sushko 2020, Magorrian 2022), and 0.4 too large from MoSe₂ into PbI₂ (Xiao 2020). From WS₂ into GaS it is 0.97 eV, against 0.58 for stoichiometric GaS and 0.92 for a sulphur-poor film (Lu 2021). The least change below is a guess from those misses. No binding energy was checked.", "properties": {"barrier for electrons": {"bar": "unchecked", "least_change_taken_as_resolved": "0.6 eV"}}, "failed": {"barrier for holes": "an error in a change of 1.12 eV, against a bar of 0.35 and 1.07 for predicting no change, mostly through three doubtful measurements among nine"}}, "caution": "Some of these results are doubtful; see the notes after them.", "first": {"name": "PtSe2", "formula": "PtSe2", "structure_type": "octahedra, like CdI₂", "edges_against_the_facing_vacuum_eV": {"r2SCAN": {"valence": -5.928, "conduction": -4.34}, "HSE06": {"valence": -6.099, "conduction": -4.167}, "HSE06_with_spin_orbit_shift": {"valence": -5.895, "conduction": -4.154}}, "edges_in_this_cell's_zone": ["Γ", "0.49 Å⁻¹ from Γ"], "gap_eV": 1.741, "least_direct_gap_eV": 2.075, "vacuum_rise_from_far_to_facing_side_eV": 0.0, "before_relaxing": {"symbols": ["Se", "Pt", "Se"], "cell": [[3.6608, 0.0, 0.0], [-1.8304, 3.170346, 0.0], [0.0, 0.0, 16.888908]], "positions": [[-0.0, 2.113564, 7.0], [0.0, 0.0, 8.444454], [1.8304, 1.056782, 9.888908]]}, "relaxed": {"symbols": ["Se", "Pt", "Se"], "cell": [[3.688999, 0.0, 0.0], [-1.844499, 3.194767, 0.0], [0.0, 0.0, 16.65252]], "positions": [[-0.0, 2.129845, 7.0], [-0.0, 0.0, 8.32626], [1.844499, 1.064922, 9.65252]]}}, "second": {"name": "Sb2Te2Se", "formula": "Sb2Te2Se", "structure_type": "five planes, like Bi₂Te₃", "edges_against_the_facing_vacuum_eV": {"r2SCAN": {"valence": -5.104, "conduction": -4.239}, "HSE06": {"valence": -5.261, "conduction": -4.224}, "HSE06_with_spin_orbit_shift": {"valence": -5.204, "conduction": -4.442}}, "edges_in_this_cell's_zone": ["0.13 Å⁻¹ from Γ", "Γ"], "gap_eV": 0.762, "least_direct_gap_eV": 0.949, "vacuum_rise_from_far_to_facing_side_eV": 0.0, "before_relaxing": {"symbols": ["Te", "Sb", "Se", "Sb", "Te"], "cell": [[4.245, 0.0, 0.0], [-2.1225, 3.676278, 0.0], [0.0, 0.0, 18.845763]], "positions": [[0.0, 0.0, 7.0], [0.0, 2.450852, 8.415], [2.1225, 1.225426, 9.422881], [0.0, 0.0, 10.430763], [0.0, 2.450852, 11.845763]]}, "relaxed": {"symbols": ["Te", "Sb", "Se", "Sb", "Te"], "cell": [[4.186684, 0.0, 0.0], [-2.093342, 3.625775, 0.0], [0.0, 0.0, 21.052656]], "positions": [[0.0, 0.0, 7.0], [0.0, 2.417183, 8.733736], [2.093342, 1.208592, 10.526328], [-0.0, 0.0, 12.31892], [0.0, 2.417183, 14.052656]]}}, "alignment": "type I, with both carriers lowest in Sb₂Te₂Se", "barriers_from_first_into_second_eV": {"electron": -0.412, "hole": -0.568}, "stack": {"principal_strains": [[-0.0085, -0.0085], [0.0088, 0.0088]], "spacing_A": 3.457, "rigid_binding_meV_per_A2": 15.46, "rise_of_second_sheet_by_the_dipole_eV": -0.124, "before_relaxing": {"symbols": ["Se", "Pt", "Se", "Se", "Pt", "Se", "Se", "Pt", "Se", "Se", "Pt", "Se", "Te", "Sb", "Se", "Sb", "Te", "Te", "Sb", "Se", "Sb", "Te", "Te", "Sb", "Se", "Sb", "Te"], "cell": [[7.315047, 0.0, 0.0], [-3.657523, 6.335017, 0.0], [0.0, 0.0, 27.134176]], "positions": [[-0.0, 2.111673, 7.0], [0.0, 0.0, 8.32626], [1.828761, 1.055836, 9.65252], [-1.828761, 5.279181, 7.0], [-1.828761, 3.167508, 8.32626], [-0.0, 4.223344, 9.65252], [3.657523, 2.111673, 7.0], [3.657524, 0.0, 8.32626], [5.486285, 1.055836, 9.65252], [1.828762, 5.279181, 7.0], [1.828762, 3.167508, 8.32626], [3.657523, 4.223344, 9.65252], [3.967524, 2.281672, 20.134176], [2.748349, 0.17, 18.40044], [1.529175, 2.281672, 16.607848], [3.967524, 2.281672, 14.815256], [2.748349, 0.17, 13.08152], [0.31, 4.393345, 20.134176], [-0.909174, 2.281673, 18.40044], [-2.128349, 4.393344, 16.607848], [0.31, 4.393345, 14.815256], [-0.909174, 2.281673, 13.08152], [0.31, 0.17, 20.134176], [2.74835, 4.393345, 18.40044], [5.186698, 0.17, 16.607848], [0.31, 0.17, 14.815256], [2.74835, 4.393345, 13.08152]]}, "relaxed": {"symbols": ["Se", "Pt", "Se", "Se", "Pt", "Se", "Se", "Pt", "Se", "Se", "Pt", "Se", "Te", "Sb", "Se", "Sb", "Te", "Te", "Sb", "Se", "Sb", "Te", "Te", "Sb", "Se", "Sb", "Te"], "cell": [[7.315047, 0.0, 0.0], [-3.657523, 6.335017, 0.0], [0.0, 0.0, 27.158067]], "positions": [[0.007325, 2.109813, 7.0], [-0.001609, -3.9e-05, 8.346065], [1.819901, 1.066591, 9.686343], [-1.831663, 5.275841, 7.001328], [-1.822579, 3.163285, 8.345114], [0.00182, 4.226319, 9.698711], [3.658806, 2.112388, 7.002025], [3.652395, 0.000116, 8.348871], [5.477598, 1.046912, 9.692121], [1.824433, 5.283922, 7.001355], [1.830392, 3.171586, 8.346277], [3.674037, 4.219408, 9.67849], [3.96672, 2.282134, 20.156828], [2.746463, 0.170407, 18.437216], [1.534625, 2.272771, 16.655273], [3.969693, 2.278224, 14.874268], [2.763022, 0.154444, 13.144951], [0.309291, 4.392581, 20.158067], [-0.909505, 2.282893, 18.438995], [-2.138799, 4.394258, 16.656521], [0.310211, 4.393648, 14.869615], [-0.900276, 2.294271, 13.138487], [0.309576, 0.169803, 20.155619], [2.750482, 4.392435, 18.4374], [5.189482, 0.178374, 16.650455], [0.309363, 0.172445, 14.876301], [2.724036, 4.39534, 13.154364]]}}, "notes_on_the_results": {"warnings": ["One barrier is too near zero for this method to settle the type of alignment."]}, "run_times": ["r²SCAN+rVV10 relaxation of a free sheet in VASP, on 9×9 k-points (3 atoms): 258 s on 16 vCPUs (Intel Xeon).", "r²SCAN and HSE06 bands of a free sheet in VASP, on 12×12 k-points, 2 runs (3 to 5 atoms): 101 to 254 s each on 16 vCPUs (AMD EPYC).", "r²SCAN bands of a free sheet with spin–orbit coupling in VASP, on 24×24 k-points, 2 runs (3 to 5 atoms): 111 to 372 s each on 16 vCPUs (AMD EPYC).", "r²SCAN+rVV10 relaxation of a free sheet in VASP, on 8×8 k-points (5 atoms): 935 s on 16 vCPUs (AMD EPYC).", "r²SCAN+rVV10 search for the stack's spacing in VASP, on 3×3 k-points (27 atoms): 203 s on 16 vCPUs (AMD EPYC).", "r²SCAN+rVV10 relaxation of the stack in VASP, on 3×3 k-points (27 atoms): 539 s on 16 vCPUs (AMD EPYC).", "r²SCAN+rVV10 energy and dipole of the stack in VASP, on 3×3 k-points (27 atoms): 258 s on 16 vCPUs (Intel Xeon).", "r²SCAN+rVV10 energy and dipole of the stack's lower sheet in VASP, on 3×3 k-points (12 atoms): 110 s on 16 vCPUs (AMD EPYC).", "r²SCAN+rVV10 energy and dipole of the stack's upper sheet in VASP, on 3×3 k-points (15 atoms): 226 s on 16 vCPUs (AMD EPYC)."]}